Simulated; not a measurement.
{"formula": "Ca3Ag", "space_group": "Cmcm", "property": "electric field gradients and quadrupole couplings", "method": {"name": "r²SCAN", "program": "dft", "known_error": "In our tests on 74 crystals, 83 quadrupole couplings of various elements lay typically 10% from the measured ones, and within 25% four times in five, though small ones can be far off."}, "notes": ["The gradients are for atoms at rest. Vzz is the tensor's principal value of largest size. A coupling is the size of eQVzz/h, for the isotope's tabulated quadrupole moment Q (Stone, IAEA, INDC(NDS)-0833, 2021). A site's number counts its element's sites in the structure's order."], "caution": "Some of these results are doubtful; see the notes after them.", "structure": {"cell": {"a": 4.156, "b": 13.219, "c": 9.991}, "sites": [["Ca", "4c", 0, 0.0715, 0.25], ["Ca", "8f", 0, 0.3571, 0.0632], ["Ag", "4c", 0, 0.7476, 0.25]], "relaxed_in": "r²SCAN", "starting_structure": "a calculated one from the Alexandria database"}, "values": {"sites": {"Ca1": {"Vzz_1e21_V_per_m2": 1.57, "asymmetry": 0.23, "Vzz_axis": "along c", "isotope": "43Ca", "quadrupole_coupling_size_MHz": 1.55, "highest_NQR_line_MHz": 0.33}, "Ca2": {"Vzz_1e21_V_per_m2": 0.59, "asymmetry": 0.34, "Vzz_axis": "at 86° to its shortest bond (to Ag)", "isotope": "43Ca", "quadrupole_coupling_size_MHz": 0.579, "highest_NQR_line_MHz": 0.123}, "Ag": {"Vzz_1e21_V_per_m2": 3.67, "asymmetry": 0.32}}}, "ground_state": {"method": "r²SCAN", "program": "dft", "energy_above_hull_meV_per_atom": 5, "magnetic_order": "none"}, "notes_on_the_results": {"notes": ["At Ag, a coarser mesh of k-points may change the gradient by up to a quarter, or by 0.04 × 10²¹ V/m² where it is small.", "The remaining notes are on the crystal's structure and ground state.", "The crystal lies 5 meV per atom above another structure of this formula, one built by analogy with a form of Ca₃Au, in space group Pnma.", "No moments are counted, by the atomic spheres and the net moment, but the run that gives the ground state's energy is spin-polarised, which the real crystal may not be. Its spin density's absolute value adds up to 0.11 μB per atom. Other results here may be for a state without spin."]}, "run_times": {"this_property": ["r²SCAN single point with electric field gradients, 2 runs (8 atoms): 9 s (750 k-points) and 19 s (1,470 k-points) on 16 vCPUs (AMD EPYC)."]}}